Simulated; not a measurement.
{"series": "Core levels of the products of the adsorption of SiMe3F on the metals, nitrides and oxides that meet in selective deposition", "what_changes": "the surface", "about": "These values are gathered from the members' own records, and the series may have further members that aren't given here. A pair of members is compared in the methods that have both. The methods disagree on it if two put it in opposite orders, each by more than any stated margin, and it's otherwise too close to tell if one is within that margin. Signs are counted likewise. A percentage is null where the mean size is within the margin. Agreement between methods doesn't show that they're right.", "quantities": [{"quantity": "Si 2p3/2 binding energy from the Fermi level, in eV", "methods_and_checks": ["Plane-wave PAW DFT in VASP 6.6.1, as the difference of total energies with and without a core hole, corrected on a surface for the hole's periodic images. Each functional takes the same structure, which r²SCAN+rVV10 in our DFT code relaxed, mostly from a learned potential's proposal. Each element's binding energies are tied to one measured line, so the functionals' agreement on their size shows little, and it's their changes between members that test them. The runs have a frozen core, and on our test molecules r²SCAN's 2p shifts of Al, Si, P and S were on average 6 to 7% larger than all-electron PySCF's, by up to 0.6 eV, and some metals' were off by as large a share or more. A small shift whose initial- and final-state parts nearly cancel can be off by a larger one. A member with unlike atoms of an element gives the sort that its note names. Unless the quantity names an element, that atom can be of another element from one member to the next, as the one that binds comes first. Outside metals each face has its own zero, its vacuum level, so a change of binding energy between faces includes that of their potentials, and spectra wouldn't show it as it stands. Members can differ in their site and coverage, and their own records have the known errors."], "members": [{"member": "bare Ru(0001)", "note": "2p3/2 of Si in C2H6FSi, bonded to F and 2 C, and to Ru of the surface; its sort is unchecked against measurements", "r²SCAN": 100.43, "RPBE": 100.42, "PBEsol": 100.42}, {"member": "bare Mo(110)", "note": "2p3/2 of Si in C2H6FSi, bonded to F and 2 C, and to 2 Mo of the surface; its sort is unchecked against measurements", "r²SCAN": 100.58, "RPBE": 100.58, "PBEsol": 100.61}], "agreement": {"margin": 0.1, "all methods": {"on_each_member's_sign": {"agree": 2, "disagree": 0}, "on_each_pair's_order": {"agree": 1, "disagree": 0}}, "RPBE against r²SCAN": {"on_each_member's_sign": {"agree": 2, "disagree": 0}, "on_each_pair's_order": {"agree": 1, "disagree": 0}, "mean_difference": -0.005, "mean_absolute_difference_as_percent_of_the_mean_size": 0.0, "mean_absolute_difference_in_changes_between_members_as_percent_of_their_mean_size": 6.7}, "PBEsol against r²SCAN": {"on_each_member's_sign": {"agree": 2, "disagree": 0}, "on_each_pair's_order": {"agree": 1, "disagree": 0}, "mean_difference": 0.01, "mean_absolute_difference_as_percent_of_the_mean_size": 0.0, "mean_absolute_difference_in_changes_between_members_as_percent_of_their_mean_size": 26.7}}}, {"quantity": "shift from free SiMe3F's Si bonded to F and 3 C, in eV", "methods_and_checks": ["Plane-wave PAW DFT in VASP 6.6.1, as the difference of total energies with and without a core hole, corrected on a surface for the hole's periodic images. Each functional takes the same structure, which r²SCAN+rVV10 in our DFT code relaxed, mostly from a learned potential's proposal. Each element's binding energies are tied to one measured line, so the functionals' agreement on their size shows little, and it's their changes between members that test them. The runs have a frozen core, and on our test molecules r²SCAN's 2p shifts of Al, Si, P and S were on average 6 to 7% larger than all-electron PySCF's, by up to 0.6 eV, and some metals' were off by as large a share or more. A small shift whose initial- and final-state parts nearly cancel can be off by a larger one. A member with unlike atoms of an element gives the sort that its note names. Unless the quantity names an element, that atom can be of another element from one member to the next, as the one that binds comes first. Outside metals each face has its own zero, its vacuum level, so a change of binding energy between faces includes that of their potentials, and spectra wouldn't show it as it stands. Members can differ in their site and coverage, and their own records have the known errors."], "members": [{"member": "bare Ru(0001)", "note": "2p3/2 of Si in C2H6FSi, bonded to F and 2 C, and to Ru of the surface; counted from free SiMe3F's Si bonded to F and 3 C; its sort is unchecked against measurements", "r²SCAN": -1.58, "RPBE": -1.66, "PBEsol": -1.42}, {"member": "bare Mo(110)", "note": "2p3/2 of Si in C2H6FSi, bonded to F and 2 C, and to 2 Mo of the surface; counted from free SiMe3F's Si bonded to F and 3 C; its sort is unchecked against measurements", "r²SCAN": -1.84, "RPBE": -1.92, "PBEsol": -1.66}, {"member": "hydroxylated monoclinic HfO₂(-111), with 2.3 terminal OH and 2.3 bridging OH per nm²", "note": "2p3/2 of Si in C3H9Si, bonded to 3 C, and to O of the surface; counted from free SiMe3F's Si bonded to F and 3 C; its sort is unchecked against measurements", "r²SCAN": -0.59, "HSE06": -0.59, "PBEsol": -0.64}], "agreement": {"margin": 0.1, "all methods": {"on_each_member's_sign": {"agree": 3, "disagree": 0}, "on_each_pair's_order": {"agree": 3, "disagree": 0}}, "PBEsol against r²SCAN": {"on_each_member's_sign": {"agree": 3, "disagree": 0}, "on_each_pair's_order": {"agree": 3, "disagree": 0}, "mean_difference": 0.0967, "mean_absolute_difference_as_percent_of_the_mean_size": 9.7, "mean_absolute_difference_in_changes_between_members_as_percent_of_their_mean_size": 18.4}, "RPBE against r²SCAN": {"on_each_member's_sign": {"agree": 2, "disagree": 0}, "on_each_pair's_order": {"agree": 1, "disagree": 0}, "mean_difference": -0.08, "mean_absolute_difference_as_percent_of_the_mean_size": 4.7, "mean_absolute_difference_in_changes_between_members_as_percent_of_their_mean_size": 0.0}}}, {"quantity": "F 1s binding energy from the Fermi level, in eV", "methods_and_checks": ["Plane-wave PAW DFT in VASP 6.6.1, as the difference of total energies with and without a core hole, corrected on a surface for the hole's periodic images. Each functional takes the same structure, which r²SCAN+rVV10 in our DFT code relaxed, mostly from a learned potential's proposal. Each element's binding energies are tied to one measured line, so the functionals' agreement on their size shows little, and it's their changes between members that test them. The runs have a frozen core, and on our test molecules r²SCAN's 2p shifts of Al, Si, P and S were on average 6 to 7% larger than all-electron PySCF's, by up to 0.6 eV, and some metals' were off by as large a share or more. A small shift whose initial- and final-state parts nearly cancel can be off by a larger one. A member with unlike atoms of an element gives the sort that its note names. Unless the quantity names an element, that atom can be of another element from one member to the next, as the one that binds comes first. Outside metals each face has its own zero, its vacuum level, so a change of binding energy between faces includes that of their potentials, and spectra wouldn't show it as it stands. Members can differ in their site and coverage, and their own records have the known errors."], "members": [{"member": "bare Ru(0001)", "note": "1s of F in C2H6FSi, bonded to Si, and to Ru of the surface; its sort is unchecked against measurements", "r²SCAN": 685.2, "RPBE": 685.09, "PBEsol": 685.14}, {"member": "bare Mo(110)", "note": "1s of F in C2H6FSi, bonded to Si, and to Mo of the surface; its sort is unchecked against measurements", "r²SCAN": 685.55, "RPBE": 685.44, "PBEsol": 685.52}], "agreement": {"margin": 0.1, "all methods": {"on_each_member's_sign": {"agree": 2, "disagree": 0}, "on_each_pair's_order": {"agree": 1, "disagree": 0}}, "RPBE against r²SCAN": {"on_each_member's_sign": {"agree": 2, "disagree": 0}, "on_each_pair's_order": {"agree": 1, "disagree": 0}, "mean_difference": -0.11, "mean_absolute_difference_as_percent_of_the_mean_size": 0.0, "mean_absolute_difference_in_changes_between_members_as_percent_of_their_mean_size": 0.0}, "PBEsol against r²SCAN": {"on_each_member's_sign": {"agree": 2, "disagree": 0}, "on_each_pair's_order": {"agree": 1, "disagree": 0}, "mean_difference": -0.045, "mean_absolute_difference_as_percent_of_the_mean_size": 0.0, "mean_absolute_difference_in_changes_between_members_as_percent_of_their_mean_size": 8.6}}}, {"quantity": "shift from free SiMe3F's F bonded to Si, in eV", "methods_and_checks": ["Plane-wave PAW DFT in VASP 6.6.1, as the difference of total energies with and without a core hole, corrected on a surface for the hole's periodic images. Each functional takes the same structure, which r²SCAN+rVV10 in our DFT code relaxed, mostly from a learned potential's proposal. Each element's binding energies are tied to one measured line, so the functionals' agreement on their size shows little, and it's their changes between members that test them. The runs have a frozen core, and on our test molecules r²SCAN's 2p shifts of Al, Si, P and S were on average 6 to 7% larger than all-electron PySCF's, by up to 0.6 eV, and some metals' were off by as large a share or more. A small shift whose initial- and final-state parts nearly cancel can be off by a larger one. A member with unlike atoms of an element gives the sort that its note names. Unless the quantity names an element, that atom can be of another element from one member to the next, as the one that binds comes first. Outside metals each face has its own zero, its vacuum level, so a change of binding energy between faces includes that of their potentials, and spectra wouldn't show it as it stands. Members can differ in their site and coverage, and their own records have the known errors."], "members": [{"member": "bare Ru(0001)", "note": "1s of F in C2H6FSi, bonded to Si, and to Ru of the surface; counted from free SiMe3F's F bonded to Si; its sort is unchecked against measurements", "r²SCAN": -1.61, "RPBE": -1.77, "PBEsol": -1.53}, {"member": "bare Mo(110)", "note": "1s of F in C2H6FSi, bonded to Si, and to Mo of the surface; counted from free SiMe3F's F bonded to Si; its sort is unchecked against measurements", "r²SCAN": -1.68, "RPBE": -1.83, "PBEsol": -1.58}, {"member": "hydroxylated monoclinic HfO₂(-111), with 2.3 terminal OH and 2.3 bridging OH per nm²", "note": "1s of F, bonded to Hf of the surface; counted from free SiMe3F's F bonded to Si; its sort is unchecked against measurements", "r²SCAN": -2.62, "HSE06": -2.63, "PBEsol": -2.56}], "agreement": {"margin": 0.1, "all methods": {"on_each_member's_sign": {"agree": 3, "disagree": 0}, "on_each_pair's_order": {"agree": 2, "disagree": 0, "too_close_to_tell": 1}}, "PBEsol against r²SCAN": {"on_each_member's_sign": {"agree": 3, "disagree": 0}, "on_each_pair's_order": {"agree": 2, "disagree": 0, "too_close_to_tell": 1}, "mean_difference": 0.08, "mean_absolute_difference_as_percent_of_the_mean_size": 4.1, "mean_absolute_difference_in_changes_between_members_as_percent_of_their_mean_size": 4.0}, "RPBE against r²SCAN": {"on_each_member's_sign": {"agree": 2, "disagree": 0}, "on_each_pair's_order": {"agree": 0, "disagree": 0, "too_close_to_tell": 1}, "mean_difference": -0.155, "mean_absolute_difference_as_percent_of_the_mean_size": 9.4, "mean_absolute_difference_in_changes_between_members_as_percent_of_their_mean_size": null}}}, {"quantity": "C 1s binding energy from the Fermi level, in eV", "methods_and_checks": ["Plane-wave PAW DFT in VASP 6.6.1, as the difference of total energies with and without a core hole, corrected on a surface for the hole's periodic images. Each functional takes the same structure, which r²SCAN+rVV10 in our DFT code relaxed, mostly from a learned potential's proposal. Each element's binding energies are tied to one measured line, so the functionals' agreement on their size shows little, and it's their changes between members that test them. The runs have a frozen core, and on our test molecules r²SCAN's 2p shifts of Al, Si, P and S were on average 6 to 7% larger than all-electron PySCF's, by up to 0.6 eV, and some metals' were off by as large a share or more. A small shift whose initial- and final-state parts nearly cancel can be off by a larger one. A member with unlike atoms of an element gives the sort that its note names. Unless the quantity names an element, that atom can be of another element from one member to the next, as the one that binds comes first. Outside metals each face has its own zero, its vacuum level, so a change of binding energy between faces includes that of their potentials, and spectra wouldn't show it as it stands. Members can differ in their site and coverage, and their own records have the known errors."], "members": [{"member": "bare Ru(0001)", "note": "1s of C in CH3, bonded to 3 H, and to 3 Ru of the surface; its sort is unchecked against measurements", "r²SCAN": 284.54, "RPBE": 284.59, "PBEsol": 284.66}, {"member": "bare Mo(110)", "note": "1s of C in CH3, bonded to 3 H, and to 3 Mo of the surface; its sort is unchecked against measurements", "r²SCAN": 284.16, "RPBE": 284.22, "PBEsol": 284.29}], "agreement": {"margin": 0.1, "all methods": {"on_each_member's_sign": {"agree": 2, "disagree": 0}, "on_each_pair's_order": {"agree": 1, "disagree": 0}}, "RPBE against r²SCAN": {"on_each_member's_sign": {"agree": 2, "disagree": 0}, "on_each_pair's_order": {"agree": 1, "disagree": 0}, "mean_difference": 0.055, "mean_absolute_difference_as_percent_of_the_mean_size": 0.0, "mean_absolute_difference_in_changes_between_members_as_percent_of_their_mean_size": 2.6}, "PBEsol against r²SCAN": {"on_each_member's_sign": {"agree": 2, "disagree": 0}, "on_each_pair's_order": {"agree": 1, "disagree": 0}, "mean_difference": 0.125, "mean_absolute_difference_as_percent_of_the_mean_size": 0.0, "mean_absolute_difference_in_changes_between_members_as_percent_of_their_mean_size": 2.6}}}, {"quantity": "shift from free SiMe3F's C bonded to 3 H and Si, in eV", "methods_and_checks": ["Plane-wave PAW DFT in VASP 6.6.1, as the difference of total energies with and without a core hole, corrected on a surface for the hole's periodic images. Each functional takes the same structure, which r²SCAN+rVV10 in our DFT code relaxed, mostly from a learned potential's proposal. Each element's binding energies are tied to one measured line, so the functionals' agreement on their size shows little, and it's their changes between members that test them. The runs have a frozen core, and on our test molecules r²SCAN's 2p shifts of Al, Si, P and S were on average 6 to 7% larger than all-electron PySCF's, by up to 0.6 eV, and some metals' were off by as large a share or more. A small shift whose initial- and final-state parts nearly cancel can be off by a larger one. A member with unlike atoms of an element gives the sort that its note names. Unless the quantity names an element, that atom can be of another element from one member to the next, as the one that binds comes first. Outside metals each face has its own zero, its vacuum level, so a change of binding energy between faces includes that of their potentials, and spectra wouldn't show it as it stands. Members can differ in their site and coverage, and their own records have the known errors."], "members": [{"member": "bare Ru(0001)", "note": "1s of C in CH3, bonded to 3 H, and to 3 Ru of the surface; counted from free SiMe3F's C bonded to 3 H and Si; its sort is unchecked against measurements", "r²SCAN": -0.54, "RPBE": -0.64, "PBEsol": -0.35}, {"member": "bare Mo(110)", "note": "1s of C in CH3, bonded to 3 H, and to 3 Mo of the surface; counted from free SiMe3F's C bonded to 3 H and Si; its sort is unchecked against measurements", "r²SCAN": -1.34, "RPBE": -1.44, "PBEsol": -1.16}, {"member": "hydroxylated monoclinic HfO₂(-111), with 2.3 terminal OH and 2.3 bridging OH per nm²", "note": "1s of C in C3H9Si, bonded to 3 H and Si; counted from free SiMe3F's C bonded to 3 H and Si; its sort is unchecked against measurements", "r²SCAN": -0.33, "HSE06": -0.31, "PBEsol": -0.38}], "agreement": {"margin": 0.1, "all methods": {"on_each_member's_sign": {"agree": 3, "disagree": 0}, "on_each_pair's_order": {"agree": 2, "disagree": 0, "too_close_to_tell": 1}}, "PBEsol against r²SCAN": {"on_each_member's_sign": {"agree": 3, "disagree": 0}, "on_each_pair's_order": {"agree": 2, "disagree": 0, "too_close_to_tell": 1}, "mean_difference": 0.107, "mean_absolute_difference_as_percent_of_the_mean_size": 19.0, "mean_absolute_difference_in_changes_between_members_as_percent_of_their_mean_size": 23.8}, "RPBE against r²SCAN": {"on_each_member's_sign": {"agree": 2, "disagree": 0}, "on_each_pair's_order": {"agree": 1, "disagree": 0}, "mean_difference": -0.1, "mean_absolute_difference_as_percent_of_the_mean_size": 10.6, "mean_absolute_difference_in_changes_between_members_as_percent_of_their_mean_size": 0.0}}}, {"quantity": "shift from the substrate's own line, of a surface atom that the species has changed, in eV", "methods_and_checks": ["Plane-wave PAW DFT in VASP 6.6.1, as the difference of total energies with and without a core hole, corrected on a surface for the hole's periodic images. Each functional takes the same structure, which r²SCAN+rVV10 in our DFT code relaxed, mostly from a learned potential's proposal. Each element's binding energies are tied to one measured line, so the functionals' agreement on their size shows little, and it's their changes between members that test them. The runs have a frozen core, and on our test molecules r²SCAN's 2p shifts of Al, Si, P and S were on average 6 to 7% larger than all-electron PySCF's, by up to 0.6 eV, and some metals' were off by as large a share or more. A small shift whose initial- and final-state parts nearly cancel can be off by a larger one. A member with unlike atoms of an element gives the sort that its note names. Unless the quantity names an element, that atom can be of another element from one member to the next, as the one that binds comes first. Outside metals each face has its own zero, its vacuum level, so a change of binding energy between faces includes that of their potentials, and spectra wouldn't show it as it stands. Members can differ in their site and coverage, and their own records have the known errors."], "members": [{"member": "bare Ru(0001)", "note": "3d5/2 of surface Ru bonded to 9 Ru, and to C and Si of the species; its sort is unchecked against measurements", "r²SCAN": -0.21, "RPBE": -0.21, "PBEsol": -0.21}, {"member": "bare Mo(110)", "note": "3d5/2 of surface Mo bonded to 10 Mo, and to F of the species; its sort is unchecked against measurements", "r²SCAN": -0.04, "RPBE": -0.06, "PBEsol": -0.05}, {"member": "hydroxylated monoclinic HfO₂(-111), with 2.3 terminal OH and 2.3 bridging OH per nm²", "note": "4f7/2 of surface Hf bonded to 6 O, and to F of the species; its sort is unchecked against measurements", "r²SCAN": 0.12, "HSE06": 0.13, "PBEsol": 0.12}], "agreement": {"margin": 0.1, "all methods": {"on_each_member's_sign": {"agree": 2, "disagree": 0, "too_close_to_tell": 1}, "on_each_pair's_order": {"agree": 3, "disagree": 0}}, "PBEsol against r²SCAN": {"on_each_member's_sign": {"agree": 2, "disagree": 0, "too_close_to_tell": 1}, "on_each_pair's_order": {"agree": 3, "disagree": 0}, "mean_difference": -0.00333, "mean_absolute_difference_as_percent_of_the_mean_size": 2.7, "mean_absolute_difference_in_changes_between_members_as_percent_of_their_mean_size": 3.0}, "RPBE against r²SCAN": {"on_each_member's_sign": {"agree": 1, "disagree": 0, "too_close_to_tell": 1}, "on_each_pair's_order": {"agree": 1, "disagree": 0}, "mean_difference": -0.01, "mean_absolute_difference_as_percent_of_the_mean_size": 8.0, "mean_absolute_difference_in_changes_between_members_as_percent_of_their_mean_size": 11.8}}}]}